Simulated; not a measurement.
{"formula": "PuPO4", "space_group": "P2_1/c", "property": "altermagnetism and spin splitting", "method": {"name": "r²SCAN+U (U = 1 eV on Pu)", "program": "dft", "known_error": "Its classing of a given order agreed with a second analysis for all 137 antiferromagnets in our tests, so it is as sure as the calculated order and structure."}, "notes": ["These values belong to the calculated collinear order, which may well not be the real one, and another order would have others.", "The values leave out spin–orbit coupling.", "The remaining notes are on the crystal's structure and ground state.", "The moments on plutonium are the spins alone, without the orbital moment, which opposes the spin and is usually as large or larger. The real moments on plutonium, and their order, may be quite different, or they may vanish. With five 5f electrons plutonium's real moment is about 1 μB at most, and with six it is zero, so a larger spin here doesn't mean a larger real moment.", "With spin–orbit coupling a gap in r²SCAN+U is usually too narrow, so it needn't be nearer the real one than the gap without.", "r²SCAN+U can choose the wrong magnetic order, or give one to a crystal that really has none."], "caution": "The crystal's structure or ground state is in some doubt; see the notes after the results.", "structure": {"cell": {"a": 6.433, "b": 7.029, "c": 8.143, "beta": 126.35}, "sites": [["Pu", "4e", 0.1838, 0.1654, 0.286], ["P", "4e", 0.3053, 0.6654, 0.1914], ["O", "4e", 0.1121, 0.6671, 0.6124], ["O", "4e", 0.1926, 0.509, 0.2498], ["O", "4e", 0.3306, 0.6062, 0.0218], ["O", "4e", 0.4176, 0.2187, 0.1313]], "relaxed_in": "r²SCAN+U (U = 1 eV on Pu)", "starting_structure": "a calculated one from the Materials Project"}, "values": {"is_altermagnet": false, "largest_spin_moment_within_a_sphere_μB": 4.51, "best_other_order_less_best_altermagnet_meV_per_magnetic_atom": -1.1}, "ground_state": {"method": "r²SCAN+U", "program": "dft", "energy_above_hull_meV_per_atom": 0, "magnetic_order": "antiferromagnetic", "kind_of_order_is_decided_in_this_method": false}, "notes_on_the_results": {"notes": ["In the calculated order, spins are opposed in all of the Pu–Pu pairs at 4.08 Å and in all at 4.16 Å. The real crystal's pattern can be another.", "It isn't an altermagnet, since an inversion takes one spin's atoms to the other's, which makes the two spins' bands the same at every k-point. Of the orders that were searched, the best altermagnet lies 1.1 meV per Pu higher. That compares the best order of each sort on the structure and k-points of the search's rougher runs, and so leaves out what each gains by relaxing.", "The remaining notes are on the crystal's structure and ground state.", "The magnetic order is undecided, since the lowest states are too close to rank with confidence."]}}